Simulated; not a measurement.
{"formula": "FeRu3O6", "space_group": "Cmmm", "property": "band gap", "method": {"name": "HSE06, without phonons or spin–orbit coupling", "program": "dft", "known_error": "In our tests HSE06 left no gap in two magnets that are measured to have one of about 1 eV or more."}, "notes": ["The calculation keeps the crystal's symmetry, so it could miss a gap that needs orbitals or charges to order, or atoms to pair.", "Spin–orbit coupling, which is left out, can open a gap in a partly filled 4d or 5d shell.", "An atomic sphere holds only a third to three quarters of a 4d or 5d ion's spin.", "The remaining notes are on the crystal's structure and ground state.", "r²SCAN+U can choose the wrong magnetic order, or give one to a crystal that really has none."], "caution": "Some of these results are doubtful; see the notes after them.", "values": {"band_gap_eV": 0.0, "sizes_of_the_largest_moments_within_atomic_spheres_μB": {"Fe": 3.49, "Ru": 1.19}}, "structure": {"cell": {"a": 7.157, "b": 10.336, "c": 2.989}, "sites": [["Fe", "2a", 0, 0, 0], ["Ru", "2b", 0.5, 0, 0], ["Ru", "4f", 0.25, 0.25, 0.5], ["O", "4j", 0, 0.1496, 0.5], ["O", "8p", 0.1896, 0.3681, 0]], "relaxed_in": "r²SCAN+U (U = 2.5 eV on Fe)", "starting_structure": "a calculated one from the Alexandria database"}, "ground_state": {"method": "r²SCAN+U", "program": "dft", "energy_above_hull_meV_per_atom": 162, "band_gap_eV": 0.0, "magnetic_order": "ferrimagnetic"}, "notes_on_the_results": {"notes": ["Neither spin has a gap at the Fermi level in HSE06.", "HSE06's run for the gap ends with other moments than the ground state's: the net moment per formula unit goes from 1.73 to 1.41 μB.", "The remaining notes are on the crystal's structure and ground state.", "The crystal comes out as a metal with its U, which suits insulators: a U favours moments, and an order of charges or orbitals that would open a gap can be missed.", "The ground state leaves out spin–orbit coupling, which is strong on Ru, and can change or remove the moments, and with them the order and any gap."]}, "run_times": {"this_property": ["HSE06 single point with band energies, 2 runs (10 atoms, 150 k-points, bands at 10 k-points, spin-polarised): 44 to 67 s each on 16 vCPUs (AMD EPYC).", "PBEsol+U single point, 6 runs (10 atoms, 45 k-points, spin-polarised): 6 to 10 s each on 4 vCPUs, summing to 44 s.", "PBEsol+U search for the lowest filling of the orbitals (10 atoms, 45 k-points, spin-polarised, light settings): 33 s on 4 vCPUs (AMD EPYC).", "Together these used 35 vCPU-minutes."]}}